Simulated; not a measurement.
{"material": "amorphous SiO₂/largely crystalline HfO₂ with an oxide layer of 75% Mo and 25% La", "family": "dipole layers between amorphous silica and largely crystalline hafnia", "design": {"dopant": "Mo", "codopant": "La", "share": 25}, "added_cations_1e14_per_cm2": {"La": 1.81, "Mo": 5.44}, "method": "Learned potentials made this structure. NEP89 quenched the two films, and PET-MAD relaxed them, and then, with every mass set to 25 u, melted the middle of the stack at 5000 K, held it at 3200 K for 4.5 ps, cooled it to 1400 K in 9 ps and then to 100 K, and relaxed it. r²SCAN at 500 eV (PAW, Γ point, dipole correction) then relaxed it for up to 12 steps, towards 0.12 eV/Å. Atoms tagged 0 stayed where the potentials put them, and those tagged 2 moved as one body. The undoped stacks' and crystalline oxides' values were calculated beforehand in the DFT code, with the same PAW files. A threshold shift is the vacuum step of a blank, which is the same stack with a layer of HfO₂, less this stack's.", "check_against_measurements": "This method missed its check: for six elements, differences between mean shifts were 0.32 V off, where 0.25 was allowed and predicting no change gives 0.44. That supports a large change's direction, and not its size. The other quantities are unchecked. No measured shift was compared for Mo.", "limits": "There is no silicon channel, gate metal or fixed charge, and the layer was put at the interface by hand. The potentials have no explicit long-range electrostatics. PET-MAD's energies favour large dipoles more than r²SCAN's do, so it probably exaggerates differences between layers. The slab's free faces can set its gap. The melt's height is fixed by an assumed volume for each oxide, which the added thickness mostly repeats.", "note": "This is one small glass. Its step scatters from glass to glass by 0.6 to 1.2 V, depending on the layer, so only the mean of many is a prediction. A state's shares are as the DFT code divides it among the atoms, and another division would give other shares.", "zero_of_the_shifts": "The blank only adds HfO₂ to HfO₂, which should shift nothing, yet its vacuum step lies 0.26 ± 0.05 V from that of the stack with no layer, for an unknown cause. So the zero of these shifts is unsure by about that much, and those from the blank were mostly more negative than the measured ones.", "threshold_shift_of_all_cells_V": {"mean": -0.326, "standard_error": 0.084, "cells": 125, "mean_from_the_stack_with_no_layer": -0.053}, "r2SCAN": {"vacuum_step_hafnia_less_silica_eV": -0.39, "slab_gap_eV": 1.543, "highest_filled_state_shares": {"O": 0.95, "Si": 0.0, "Hf": 0.04, "Mo": 0.0, "La": 0.0}, "lowest_empty_state_shares": {"O": 0.36, "Si": 0.02, "Hf": 0.0, "Mo": 0.61, "La": 0.0}, "threshold_shift_V": -1.13, "largest_force_left_eV_per_angstrom": 2.057, "dopants": {"La": {"effective_coordination_number": 5.2, "oxygen_bond_angstrom": 2.396, "share_of_its_oxygens_on_Si": 0.33, "share_of_its_oxygens_on_Hf": 0.58}, "Mo": {"effective_coordination_number": 4.14, "oxygen_bond_angstrom": 1.802, "share_of_its_oxygens_on_Si": 0.29, "share_of_its_oxygens_on_Hf": 0.33}}, "Si_O_Si_bridges": 42, "oxygens_on_one_Si": 12, "O_O_bonds": 0}, "structure_from_the_learned_potentials": {"cell_angstrom": [10.5, 10.5, 31.0], "elements": "O Si O Si O O O Si O O Si Si O O Si Si O Si O Si O O O O O O Si O O Si Si O Si O O O O O O O O O Si O Si Si Si Si O O O O O O O O Si Si O O O O Si Si O O Si O O O O Si O O Hf O Hf O O O O O O O Hf Hf O Hf O O O O O O O O O O O Hf O Hf O O O Hf Hf O Hf O Hf O O O O Hf O O O O O Hf Hf Hf O Hf O Hf O O O O O Hf Hf O Hf Hf Hf O Hf O Hf O O O O Mo O O Mo Mo O Mo O Mo O O O O O La O O Mo O O O O La O O O", "tags": "10011010111001110001011000111001110010000001100101111000100010110011111012112111111111122212211122222221211122212221212122211111222121122221112211111111111111111111111111111", "positions_angstrom": [[7.62, 10.353, 10.715], [8.084, 5.656, 6.821], [2.458, 1.23, 8.017], [0.001, 2.648, 10.939], [4.129, 6.308, 10.199], [4.621, 7.228, 5.726], [2.54, 3.45, 9.94], [8.967, 0.831, 7.406], [5.985, 8.373, 10.816], [10.155, 9.935, 11.164], [2.646, 3.49, 11.543], [7.81, 8.662, 7.023], [7.625, 8.585, 8.656], [8.365, 5.885, 10.985], [3.095, 6.414, 11.444], [6.769, 9.378, 9.763], [8.011, 5.58, 8.45], [2.859, 3.557, 5.988], [8.404, 7.239, 6.494], [8.611, 1.987, 16.259], [5.014, 1.647, 7.464], [8.657, 10.304, 13.221], [6.496, 2.174, 12.602], [6.356, 9.006, 6.391], [0.539, 3.223, 8.186], [4.599, 8.04, 8.19], [5.608, 2.831, 11.4], [1.749, 7.137, 10.957], [6.105, 4.402, 11.305], [5.016, 5.669, 6.14], [3.93, 6.607, 8.616], [0.95, 1.444, 10.164], [1.227, 7.392, 9.428], [2.858, 4.995, 12.118], [9.648, 1.973, 6.457], [4.716, 5.544, 7.718], [9.221, 1.848, 11.527], [10.43, 6.488, 9.174], [6.643, 5.344, 6.056], [5.637, 10.237, 8.979], [2.336, 6.854, 8.374], [2.965, 3.714, 7.6], [6.07, 1.26, 8.611], [9.847, 4.0, 10.208], [7.313, 5.226, 12.018], [10.417, 3.417, 6.667], [4.815, 8.59, 6.66], [8.845, 0.251, 11.733], [9.85, 0.458, 8.7], [9.674, 0.769, 16.424], [8.279, 2.243, 14.702], [1.143, 3.076, 12.049], [4.708, 3.003, 17.938], [3.967, 4.629, 5.393], [7.546, 1.38, 7.964], [0.984, 8.976, 9.265], [7.131, 2.997, 13.87], [3.644, 0.997, 6.875], [3.87, 9.921, 6.445], [9.304, 4.615, 6.436], [4.041, 2.71, 11.868], [1.226, 3.705, 5.685], [9.208, 5.446, 9.642], [2.84, 0.258, 15.926], [8.76, 9.914, 6.618], [3.258, 1.998, 5.629], [0.358, 10.402, 9.788], [5.929, 3.344, 14.899], [5.888, 2.172, 9.95], [5.79, 9.236, 13.533], [9.122, 7.744, 15.418], [2.073, 2.758, 8.552], [2.015, 0.787, 17.2], [3.21, 9.079, 23.785], [6.644, 6.48, 21.492], [8.204, 5.307, 21.161], [1.457, 7.965, 24.07], [3.068, 10.111, 19.931], [10.27, 10.146, 19.917], [1.374, 2.467, 21.9], [1.477, 7.695, 21.952], [8.459, 7.666, 21.981], [4.999, 2.407, 21.986], [10.335, 4.894, 19.855], [3.234, 0.988, 21.471], [4.75, 8.898, 20.073], [4.971, 5.165, 21.675], [10.208, 0.052, 25.173], [8.457, 4.149, 25.599], [4.956, 4.149, 25.607], [5.961, 5.278, 19.327], [8.459, 1.344, 25.548], [1.46, 9.403, 25.597], [5.107, 5.148, 16.716], [1.244, 8.566, 18.057], [1.559, 5.178, 21.608], [10.207, 9.079, 23.784], [8.456, 9.401, 25.599], [4.957, 6.592, 25.55], [3.209, 5.299, 25.175], [10.205, 1.302, 23.589], [3.21, 0.048, 25.176], [1.455, 6.593, 25.542], [8.458, 10.366, 21.757], [1.454, 1.345, 25.546], [10.215, 1.088, 21.47], [10.128, 6.191, 21.422], [8.556, 2.404, 21.938], [6.708, 0.05, 25.176], [3.21, 3.829, 23.784], [8.456, 2.714, 24.073], [10.169, 7.633, 20.065], [6.704, 3.83, 23.786], [3.209, 1.302, 23.593], [4.958, 9.4, 25.603], [1.393, 8.948, 20.32], [6.702, 6.553, 23.594], [3.224, 2.459, 20.13], [6.705, 9.081, 23.783], [3.407, 5.031, 19.594], [10.207, 6.552, 23.589], [8.456, 7.965, 24.073], [6.706, 5.298, 25.177], [1.482, 3.723, 20.124], [6.671, 8.033, 20.18], [4.909, 3.59, 20.312], [6.707, 6.557, 12.824], [0.542, 1.957, 17.798], [1.46, 4.151, 25.599], [3.209, 6.552, 23.592], [4.961, 1.343, 25.552], [1.449, 10.42, 21.79], [8.459, 6.59, 25.543], [3.204, 6.322, 21.504], [8.58, 8.958, 20.278], [10.209, 3.827, 23.784], [4.958, 7.962, 24.074], [1.459, 2.714, 24.072], [10.209, 5.299, 25.172], [5.174, 10.487, 21.273], [6.906, 1.244, 21.426], [6.655, 2.69, 19.992], [4.957, 2.712, 24.076], [6.706, 1.304, 23.592], [4.822, 7.765, 21.911], [1.234, 7.737, 15.39], [3.412, 9.216, 16.324], [4.564, 2.975, 16.193], [8.066, 8.804, 18.115], [8.097, 6.112, 17.519], [6.945, 10.406, 17.746], [5.581, 7.936, 12.529], [5.03, 7.525, 18.17], [2.219, 7.894, 16.79], [4.208, 1.189, 15.777], [7.782, 7.548, 16.534], [7.868, 4.311, 13.218], [2.799, 6.285, 17.274], [1.559, 3.509, 18.104], [3.12, 7.617, 19.956], [9.396, 3.137, 17.073], [10.243, 9.726, 14.719], [1.883, 0.109, 14.664], [7.574, 0.239, 19.488], [4.566, 5.853, 18.193], [3.127, 3.679, 15.702], [6.421, 7.179, 15.583], [7.213, 1.673, 17.086], [10.494, 2.205, 19.709], [8.316, 4.193, 19.068], [3.827, 7.393, 12.574], [7.136, 9.644, 16.143], [5.318, 10.09, 18.259]]}, "structure_after_r2SCAN": {"cell_angstrom": [10.5, 10.5, 31.0], "elements": "O Si O Si O O O Si O O Si Si O O Si Si O Si O Si O O O O O O Si O O Si Si O Si O O O O O O O O O Si O Si Si Si Si O O O O O O O O Si Si O O O O Si Si O O Si O O O O Si O O Hf O Hf O O O O O O O Hf Hf O Hf O O O O O O O O O O O Hf O Hf O O O Hf Hf O Hf O Hf O O O O Hf O O O O O Hf Hf Hf O Hf O Hf O O O O O Hf Hf O Hf Hf Hf O Hf O Hf O O O O Mo O O Mo Mo O Mo O Mo O O O O O La O O Mo O O O O La O O O", "tags": "10011010111001110001011000111001110010000001100101111000100010110011111012112111111111122212211122222221211122212221212122211111222121122221112211111111111111111111111111111", "positions_angstrom": [[7.587, 10.354, 10.639], [8.084, 5.656, 6.821], [2.458, 1.23, 8.017], [-0.001, 2.636, 10.921], [4.129, 6.28, 10.186], [4.621, 7.228, 5.726], [2.494, 3.477, 9.934], [8.967, 0.831, 7.406], [5.904, 8.388, 10.934], [10.11, 9.942, 11.159], [2.607, 3.545, 11.538], [7.81, 8.662, 7.023], [7.625, 8.585, 8.656], [8.451, 5.841, 10.962], [3.168, 6.478, 11.476], [6.686, 9.296, 9.813], [8.011, 5.58, 8.45], [2.859, 3.557, 5.988], [8.404, 7.239, 6.494], [8.3, 1.894, 16.143], [5.014, 1.647, 7.464], [8.566, 10.334, 13.148], [6.436, 2.191, 12.511], [6.356, 9.006, 6.391], [0.539, 3.223, 8.186], [4.599, 8.04, 8.19], [5.576, 2.911, 11.326], [1.82, 7.2, 10.955], [6.109, 4.47, 11.266], [5.016, 5.669, 6.14], [3.93, 6.607, 8.616], [0.957, 1.426, 10.164], [1.236, 7.391, 9.442], [2.787, 5.053, 12.103], [9.648, 1.973, 6.457], [4.716, 5.544, 7.718], [9.203, 1.848, 11.482], [10.43, 6.488, 9.174], [6.643, 5.344, 6.056], [5.637, 10.237, 8.979], [2.336, 6.854, 8.374], [2.965, 3.714, 7.6], [6.07, 1.26, 8.611], [9.872, 3.97, 10.164], [7.334, 5.3, 11.968], [10.417, 3.417, 6.667], [4.815, 8.59, 6.66], [8.765, 0.267, 11.657], [9.85, 0.458, 8.7], [9.17, 0.555, 16.37], [8.118, 2.226, 14.606], [1.122, 3.071, 12.047], [4.533, 3.136, 17.741], [3.967, 4.629, 5.393], [7.546, 1.38, 7.964], [0.984, 8.976, 9.265], [7.018, 3.04, 13.759], [3.644, 0.997, 6.875], [3.87, 9.921, 6.445], [9.304, 4.615, 6.436], [4.023, 2.807, 11.833], [1.226, 3.705, 5.685], [9.236, 5.419, 9.615], [2.608, 0.275, 15.588], [8.76, 9.914, 6.618], [3.258, 1.998, 5.629], [0.347, 10.392, 9.791], [5.765, 3.413, 14.737], [5.849, 2.235, 9.892], [5.726, 9.593, 13.272], [8.663, 7.983, 15.121], [2.073, 2.758, 8.552], [1.455, 0.568, 16.683], [2.99, 9.093, 23.544], [6.447, 6.531, 21.242], [8.035, 5.365, 20.911], [1.238, 7.979, 23.83], [2.836, 10.19, 19.708], [10.129, 10.367, 19.402], [1.163, 2.47, 21.651], [1.227, 7.701, 21.694], [8.243, 7.726, 21.706], [4.8, 2.44, 21.733], [10.179, 5.084, 19.494], [2.999, 1.051, 21.242], [4.523, 8.947, 19.879], [4.749, 5.204, 21.428], [9.988, 0.066, 24.932], [8.237, 4.164, 25.358], [4.736, 4.163, 25.366], [5.786, 5.406, 19.121], [8.24, 1.358, 25.307], [1.24, 9.418, 25.356], [4.954, 5.276, 16.477], [1.116, 8.555, 17.88], [1.341, 5.184, 21.336], [9.987, 9.094, 23.543], [8.237, 9.416, 25.358], [4.738, 6.606, 25.309], [2.989, 5.313, 24.934], [9.985, 1.316, 23.348], [2.99, 0.063, 24.935], [1.235, 6.607, 25.301], [8.281, 10.394, 21.417], [1.234, 1.359, 25.305], [9.961, 1.143, 21.257], [9.951, 6.283, 21.157], [8.291, 2.422, 21.746], [6.488, 0.064, 24.935], [2.99, 3.844, 23.544], [8.236, 2.728, 23.832], [9.942, 7.79, 19.824], [6.484, 3.844, 23.545], [2.99, 1.317, 23.352], [4.738, 9.414, 25.362], [1.192, 8.995, 20.067], [6.483, 6.567, 23.353], [3.014, 2.555, 19.946], [6.486, 9.095, 23.542], [3.212, 5.107, 19.286], [9.988, 6.566, 23.348], [8.237, 7.979, 23.832], [6.486, 5.312, 24.936], [1.168, 3.681, 19.859], [6.473, 8.11, 19.928], [4.699, 3.656, 20.063], [6.965, 6.691, 12.687], [0.091, 1.526, 17.842], [1.241, 4.165, 25.358], [2.989, 6.567, 23.351], [4.741, 1.357, 25.311], [1.167, 10.432, 21.526], [8.239, 6.605, 25.302], [2.973, 6.329, 21.264], [8.337, 9.029, 19.946], [9.989, 3.842, 23.543], [4.738, 7.976, 23.834], [1.24, 2.728, 23.831], [9.989, 5.313, 24.932], [4.946, 10.525, 21.065], [6.661, 1.31, 21.198], [6.464, 2.765, 19.766], [4.737, 2.726, 23.835], [6.486, 1.318, 23.351], [4.627, 7.78, 21.662], [0.952, 7.819, 15.173], [3.2, 9.255, 16.037], [4.371, 3.072, 15.995], [7.691, 8.864, 17.732], [7.455, 6.265, 16.928], [6.542, 10.47, 17.531], [5.657, 7.975, 12.827], [4.813, 7.646, 17.927], [2.017, 7.939, 16.531], [3.893, 1.292, 15.677], [7.222, 7.756, 16.053], [7.823, 4.316, 13.159], [2.625, 6.337, 16.965], [1.281, 3.006, 17.974], [2.898, 7.676, 19.747], [9.143, 2.915, 17.06], [10.213, 9.881, 14.529], [1.864, 0.139, 14.201], [7.319, 0.28, 19.196], [4.393, 5.948, 17.963], [2.954, 3.807, 15.514], [5.913, 7.473, 14.739], [6.804, 1.702, 16.819], [9.986, 2.42, 19.656], [8.136, 4.262, 18.835], [3.916, 7.393, 12.626], [6.399, 9.625, 15.957], [4.959, 10.287, 18.177]]}, "run_times": ["melt and quench of 2 cells with the learned potential PET-MAD, 64 runs (173 atoms): 2,351 to 5,609 s each on 4 vCPUs (AMD EPYC, Intel Xeon).", "r²SCAN relaxation, 127 runs (173 atoms): 161 to 933 s each on 16 vCPUs (AMD EPYC, Intel Xeon).", "HSE06 single point, 4 runs (173 atoms): 524 to 1,061 s each on 16 vCPUs (AMD EPYC, Intel Xeon)."]}